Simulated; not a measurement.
{"formula": "CuSe2O5", "space_group": "C2/c", "property": "Bader charges", "method": {"name": "r²SCAN+rVV10, with Bader's analysis of the density", "program": "our DFT code", "known_error": "In our tests on over 100 crystals, our DFT code's and VASP's mean charges of an element differed by 0.01 e in the median, and by about 0.3 e at most, in perchlorates, where our DFT code's match a calculation with all the electrons."}, "notes": ["A Bader charge is not an oxidation state: in a salt it's usually smaller, and in an alloy it also counts how the atoms share the space.", "Our own script averages the atoms' charges, and gives any maximum of the density on a bond between two like atoms of a non-metal or metalloid to those atoms.", "The remaining notes are on the crystal's structure and ground state.", "Without a U, the gap in r²SCAN+rVV10 of a compound with moments on an open d shell can be several times too narrow.", "r²SCAN+rVV10 can choose the wrong magnetic order, or give one to a crystal that really has none."], "structure": {"cell": {"a": 12.25, "b": 4.916, "c": 7.764, "beta": 112.13}, "sites": [["Cu", "4a", 0, 0, 0], ["Se", "8f", 0.1417, 0.4394, 0.3323], ["O", "4e", 0, 0.6198, 0.25], ["O", "8f", 0.1261, 0.2307, 0.1549], ["O", "8f", 0.1268, 0.2298, 0.4937]], "relaxed_in": "r²SCAN+rVV10", "starting_structure": "a measured one from the Crystallography Open Database"}, "values": {"mean_charges_e": {"Cu": 1.26, "Se": 2.12, "O": -1.1}, "mean_basin_volumes_Å3": {"Cu": 10.4, "Se": 14.5, "O": 13.8}}, "ground_state": {"method": "r²SCAN+rVV10", "program": "our DFT code", "energy_above_hull_meV_per_atom": 0, "magnetic_order": "antiferromagnetic"}, "run_times": {"this_property": ["Our DFT code, r²SCAN+rVV10 single point with Bader charges (32 atoms, 96 k-points, spin-polarised): 74 s on 16 vCPUs (AMD EPYC)."]}}